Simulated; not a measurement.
{"formula": "Tl3TaS4", "space_group": "I-43m", "property": "piezoelectric response", "method": {"name": "r²SCAN+rVV10, from the Berry phases and stresses of strained cells, the Born charges and the vibrations at Γ, at 0 K, with the response to a field in r²SCAN", "program": "dft", "known_error": "In our tests of r²SCAN on three crystals like wurtzite, d₃₃ was 2 to 20% from the measured one, and a soft crystal's coefficients, or those whose electrons' and atoms' parts largely cancel, can be much further off."}, "notes": ["The coefficients are the independent ones of one domain, in Voigt's notation, with x along a and y in the plane of a and b. e is for a held strain, and d for a free crystal. Both change sign in the inverted crystal.", "The values leave out spin–orbit coupling.", "The remaining notes are on the crystal's structure and ground state.", "The gap in r²SCAN+rVV10 is typically 20 to 30% too narrow, by our tests.", "With spin–orbit coupling a gap in r²SCAN+rVV10 is usually too narrow, so it needn't be nearer the real one than the gap without."], "caution": "Some of these results are doubtful; see the notes after them.", "values": {"largest_longitudinal_e_C_per_m2": 0.57, "largest_longitudinal_d_pC_per_N": null, "largest_shear_d_pC_per_N": null, "size_of_hydrostatic_d_pC_per_N": 0.0, "largest_longitudinal_g_mV_m_per_N": null, "largest_thickness_coupling_k2_percent": 6.6, "largest_shear_thickness_coupling_k2_percent": null, "largest_clamped_film_e31f_C_per_m2": null, "largest_harvesting_figure_GPa": null, "e_C_per_m2": {"e14": -0.49}, "d_pC_per_N": null, "elastic_constants_GPa": {"C11": 58.3, "C12": 12.5, "C44": 2.2}}, "structure": {"cell": {"a": 7.652}, "sites": [["Tl", "6b", 0, 0.5, 0.5], ["Ta", "2a", 0, 0, 0], ["S", "8c", 0.1718, 0.1718, 0.1718]], "relaxed_in": "r²SCAN+rVV10", "starting_structure": "a measured one from the Crystallography Open Database"}, "ground_state": {"method": "r²SCAN+rVV10", "program": "dft", "energy_above_hull_meV_per_atom": 0, "magnetic_order": "none"}, "notes_on_the_results": {"notes": ["Strain coefficient, for a free crystal, as calculated but too unsure to count: d₁₄ = −228 pC/N.", "The longitudinal e is largest in size along [111], at −0.57 C/m². Of that, −0.19 comes from the electrons with the atoms held, and −0.38 from the atoms' shifts, to which the vibration at 69 cm⁻¹ (46% Tl, 35% Ta and 19% S, by kinetic energy) gives −0.39.", "A plate's most nearly longitudinal thickness vibration has a coupling k² of up to 6.6%, with the plate's normal along [111]. Along it, the static permittivity with the cell held is 16.9, and the stiffness against stretching is 31 GPa. A shear thickness vibration's k² is too unsure to count as a result, since a small error in the forces would change it by more than a quarter.", "A clamped film's transverse coefficient e₃₁,f is too unsure to count as a result, since a small error in the forces would change it by more than a quarter.", "The strain coefficients d are too unsure to count one by one, since together they would change by more than a quarter with C₁₁, C₂₂, … C₆₆ each 1 GPa stiffer and the vibrations stiffer by their likely error. Most of that change comes from the elastic constants. So stiffened, the largest longitudinal d would be 70.2 pC/N, a plate's largest voltage coefficient g would be 347 mV m/N and the largest shear coefficient would be 122 pC/N. The crystal isn't polar, so an equal pressure on all sides gives no polarisation.", "Those oversensitive figures came out as follows: the shear k² 42.8%, e₃₁,f 1.29 C/m², e₃₁,f²/ε 8.5 GPa, the largest longitudinal d 131.6 pC/N, a plate's largest g 503.4 mV m/N and the largest shear coefficient 228.0 pC/N."]}, "run_times": {"this_property": ["r²SCAN+rVV10 finite-difference Γ-point phonons with their ground state (8 atoms, 4×4×4 k-mesh): 21 s on 16 vCPUs (AMD EPYC).", "r²SCAN DFPT permittivity and Born charges with their ground state (8 atoms, 4×4×4 k-mesh, further k-points of its own for the field's response): 15 s on 4 vCPUs (AMD EPYC).", "r²SCAN+rVV10 single point with Berry-phase polarisation, 3 runs (8 atoms, 4×4×4 k-mesh): 9 to 13 s each on 4 vCPUs (AMD EPYC), summing to 34 s.", "Together these used 8.9 vCPU-minutes."]}}